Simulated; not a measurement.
{"formula": "Mo2NiP3", "space_group": "C2/m", "property": "electric field gradients and quadrupole couplings", "method": {"name": "r²SCAN", "program": "our DFT code", "known_error": "In our tests on 74 crystals, 83 quadrupole couplings of various elements lay typically 10% from the measured ones, and within 25% four times in five, though small ones can be far off."}, "notes": ["The gradients are for atoms at rest. Vzz is the tensor's principal value of largest size. A coupling is the size of eQVzz/h, for the isotope's tabulated quadrupole moment Q (Stone, IAEA, INDC(NDS)-0833, 2021). A site's number counts its element's sites in the structure's order."], "caution": "Some of these results are doubtful; see the notes after them.", "values": {"sites": {"Mo1": {"Vzz_1e21_V_per_m2": 6.81, "asymmetry": 0.34, "Vzz_axis": "along b", "isotope": "95Mo", "quadrupole_coupling_size_MHz": 3.62, "highest_NQR_line_MHz": 1.06}, "Mo2": {"Vzz_1e21_V_per_m2": 5.99, "asymmetry": 0.68, "Vzz_axis": "along b", "isotope": "95Mo", "quadrupole_coupling_size_MHz": 3.19, "highest_NQR_line_MHz": 0.889}, "Ni1": {"Vzz_1e21_V_per_m2": -2.15, "asymmetry": 0.08, "isotope": "61Ni", "quadrupole_coupling_size_MHz": 8.42, "highest_NQR_line_MHz": 4.21}, "Ni2": {"Vzz_1e21_V_per_m2": -2.11, "asymmetry": 0.9, "isotope": "61Ni", "quadrupole_coupling_size_MHz": 8.25, "highest_NQR_line_MHz": 4.65}, "P1": {"Vzz_1e21_V_per_m2": -5.6, "asymmetry": 0.76}, "P2": {"Vzz_1e21_V_per_m2": -3.46, "asymmetry": 0.16}, "P3": {"Vzz_1e21_V_per_m2": -1.1, "asymmetry": 0.24}}}, "structure": {"cell": {"a": 12.622, "b": 3.261, "c": 8.465, "beta": 105.25}, "sites": [["Mo", "4i", 0.1741, 0, 0.8717], ["Mo", "4i", 0.3238, 0, 0.6324], ["Ni", "2a", 0, 0, 0], ["Ni", "2d", 0, 0.5, 0.5], ["P", "4i", 0.0196, 0, 0.3085], ["P", "4i", 0.3173, 0, 0.3469], ["P", "4i", 0.3734, 0, 0.9398]], "relaxed_in": "r²SCAN", "starting_structure": "a calculated one from the Alexandria database"}, "ground_state": {"method": "r²SCAN", "program": "our DFT code", "energy_above_hull_meV_per_atom": 74, "magnetic_order": "none"}, "notes_on_the_results": {"notes": ["By Löwdin's projections, Mo1's d orbitals hold 5.44 electrons, and dxy + dx²−y² − (dxz + dyz)/2 − dz² is +0.08, with z along the axis of Vzz; Mo2's d orbitals hold 5.44 electrons, and dxy + dx²−y² − (dxz + dyz)/2 − dz² is +0.07, with z along the axis of Vzz. These counts move charge from anions to cations, so they compare only between sites with like neighbours, and to about 0.03 electron. A positive imbalance makes Vzz more positive, but uneven p orbitals, which aren't counted, often outweigh it.", "The gradient at Ni1 and Ni2 is less sure than the known error says. In our repeats of gradients over 0.3 × 10²¹ V/m² that passed our other checks, our DFT code's and VASP's sizes differed by over a quarter at 17 of 48 sites of Ni and 12 of 44 of Ir, against 4% of all others.", "At Ni1, Ni2, P1, P2 and P3, a coarser mesh of k-points may change the gradient by up to a quarter, or by 0.04 × 10²¹ V/m² where it is small.", "Where the asymmetry is near 1, Vzz's sign and axis say little."]}, "run_times": {"this_property": ["Our DFT code, r²SCAN single point with electric field gradients, 2 runs (12 atoms): 15 s (576 k-points) and 28 s (1,152 k-points) on 16 vCPUs (AMD EPYC).", "Our DFT code, r²SCAN single point (12 atoms, 576 k-points): 21 s on 16 vCPUs (AMD EPYC).", "Together these used 17 vCPU-minutes."]}}